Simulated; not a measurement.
{"formula": "C7H6INO4S", "space_group": "P2_1/c", "property": "relaxed structure and formation energy", "method": {"name": "r²SCAN+rVV10", "program": "dft", "known_error": "On molecular and organic crystals with hydrogen in our tests, none with a Hubbard U, it put 14 formation energies 0.1 eV per atom below their measured enthalpies, and made volumes 5% too small, on average. Its competing phases and elements may have used any of our builds. Put on one zero, their energies agreed within 0.13 meV per atom in nine of ten, but about one magnetic run in fifty ended in another state."}, "notes": ["The values with spin–orbit coupling rest on a further run, with no atom moved. All the others leave it out.", "The hull is built from a list of measured and predicted phases of these elements, in the same method. Most of those were relaxed by a learned potential and then loosely by DFT, which in a few left the potential's cell as it was.", "The formation energy leaves out zero-point energy, which matters with so much hydrogen.", "The cohesive energy is relative to free atoms, and not to free molecules.", "An organic compound can lie far above the hull and still keep, since its bonds change only over high barriers.", "The groups are judged by their atoms' distances, and leave out bonds to metals.", "A label such as C1 counts that element's sites, in the structure's order.", "The formation energy is relative to graphite, H₂ molecules, O₂ molecules, N₂ molecules, orthorhombic S₈ and solid I₂.", "Our list of phases has no other structure of this formula, so none was compared.", "In a crystal of molecules, the gap in r²SCAN+rVV10 was typically 35 to 45% narrower than by G₀W₀ in our tests."], "structure": {"cell": {"a": 8.281, "b": 8.939, "c": 15.197, "beta": 122.74}, "sites": [["C", "4e", 0.0232, 0.0702, 0.3991], ["C", "4e", 0.0447, 0.2234, 0.3961], ["C", "4e", 0.1086, 0.6674, 0.6685], ["C", "4e", 0.1845, 0.5134, 0.9695], ["C", "4e", 0.2236, 0.2105, 0.9605], ["C", "4e", 0.3614, 0.0555, 0.5352], ["C", "4e", 0.3852, 0.2092, 0.5311], ["H", "4e", 0.1167, 0.5195, 0.1509], ["H", "4e", 0.1719, 0.6334, 0.9747], ["H", "4e", 0.4125, 0.0661, 0.8184], ["H", "4e", 0.4835, -0.0109, 0.5916], ["H", "4e", 0.5252, 0.1309, 0.7691], ["H", "4e", 0.5227, 0.2376, 0.0824], ["O", "4e", 0.2405, 0.5727, 0.5232], ["O", "4e", 0.2792, 0.6971, 0.7269], ["O", "4e", 0.302, 0.526, 0.3852], ["O", "4e", 0.3969, 0.1079, 0.7552], ["N", "4e", 0.0328, 0.5259, 0.6532], ["S", "4e", 0.2032, 0.0174, 0.9357], ["I", "4e", 0.2053, 0.1704, 0.2049]], "relaxed_in": "r²SCAN+rVV10", "before_relaxation": {"source": "a measured one from the Crystallography Open Database", "space_group": "P2_1/c", "cell": {"a": 8.457, "b": 9.019, "c": 15.403, "beta": 123.06}, "sites": [["C", "4e", 0.0221, 0.0741, 0.3976], ["C", "4e", 0.0417, 0.2265, 0.3946], ["C", "4e", 0.1098, 0.6654, 0.6702], ["C", "4e", 0.181, 0.508, 0.9671], ["C", "4e", 0.2169, 0.2074, 0.9587], ["C", "4e", 0.3546, 0.0605, 0.532], ["C", "4e", 0.377, 0.2129, 0.5288], ["H", "4e", 0.094, 0.5283, 0.1456], ["H", "4e", 0.1711, 0.6103, 0.9703], ["H", "4e", 0.414, 0.074, 0.822], ["H", "4e", 0.4583, 0.0031, 0.5787], ["H", "4e", 0.483, 0.118, 0.769], ["H", "4e", 0.4931, 0.2412, 0.0714], ["O", "4e", 0.2324, 0.5711, 0.5215], ["O", "4e", 0.2766, 0.6927, 0.7286], ["O", "4e", 0.2948, 0.5285, 0.3868], ["O", "4e", 0.3974, 0.1103, 0.7604], ["N", "4e", 0.0337, 0.5244, 0.6538], ["S", "4e", 0.1968, 0.0158, 0.9348], ["I", "4e", 0.202, 0.1667, 0.2061]]}}, "values": {"formation_energy_eV_per_atom": -0.34, "energy_above_hull_meV_per_atom": 281, "cohesive_energy_eV_per_atom": 4.78, "band_gap_eV": 3.18, "gap_is_direct": false, "least_direct_gap_eV": 3.2, "density_g_per_cm3": 2.3, "volume_Å3_per_atom": 11.83, "magnetic_order": "none", "formation_energy_with_spin_orbit_eV_per_atom": -0.34, "band_gap_with_spin_orbit_eV": 3.13, "least_direct_gap_with_spin_orbit_eV": 3.15, "covalent_groups_of_non_metals_per_formula_unit": {"C7H4INO3S": 1, "H2O": 1}, "dimensions_of_bonding": 0, "is_polar": false, "nearest_neighbours_Å": {"H–O": 0.97, "C–H": 1.08, "C–O": 1.22, "C–C": 1.38, "C–N": 1.38, "O–S": 1.44, "N–I": 2.13}, "neighbours": {"C1, C4, C6 and C7": "1 H at 1.08 Å and 2 C at 1.38 to 1.39 Å (C–C–C 116 to 122°)", "C2": "3 C (1 at 1.38, 1 at 1.39 and 1 at 1.48 Å)", "C3": "1 O at 1.22 Å, 1 N at 1.38 Å and 1 C at 1.48 Å", "C5": "2 C at 1.38 and 1.39 Å (123° apart) and 1 S at 1.75 Å", "H1, H2, H4 and H6": "1 C at 1.08 Å", "H3": "1 O at 0.97 Å, facing 1 O at 1.88 Å (O–H···O 149°)", "H5": "1 O at 0.99 Å, facing 1 O at 1.69 Å (O–H···O 168°)", "O1 and O3": "1 S at 1.44 to 1.45 Å", "O2": "1 C at 1.22 Å", "O4": "2 H at 0.97 and 0.99 Å (108° apart) and 1 I at 2.39 Å", "N": "1 C at 1.38 Å, 1 S at 1.67 Å (C–N–S 114°) and 1 I at 2.13 Å", "S": "2 O at 1.44 and 1.45 Å (116° apart), 1 N at 1.67 Å and 1 C at 1.75 Å", "I": "1 N at 2.13 Å and 1 O at 2.39 Å (N–I–O 177°)"}, "lowest_mixture_of_other_formulas": [{"formula": "NH4I", "space_group": "P4/nmm", "share_of_atoms": 0.3, "formation_energy_eV_per_atom": -0.499, "structure_is_from": "the Materials Project"}, {"formula": "C", "share_of_atoms": 0.275}, {"formula": "CO2", "space_group": "Pa-3", "share_of_atoms": 0.225, "formation_energy_eV_per_atom": -1.384, "structure_is_from": "the Materials Project"}, {"formula": "H2O", "space_group": "R-3", "share_of_atoms": 0.15, "formation_energy_eV_per_atom": -1.067, "structure_is_from": "the Materials Project"}, {"formula": "S", "share_of_atoms": 0.05}], "energy_above_that_mixture_meV_per_atom": 281}, "measured": ["Measured at 150 K: a = 8.457 Å, b = 9.019 Å, c = 15.403 Å and β = 123.06° (Dolenc and Modec, New Journal of Chemistry, 2009; COD 7051742). The relaxed volume is 3.9% smaller. In the measured cell, the relaxed fractional coordinates put every atom but H within 0.09 Å of its measured place, and every H within 0.38 Å. A measured place of H is often rough, above all where it was found with X-rays, which hardly see H and put it too near the atom that it is bonded to."], "notes_on_the_results": {"notes": ["DFT reaches this structure both by itself and after a learned potential has taken the relaxation's first steps. No distortion of lower symmetry was looked for, except any that an order of spins or orbitals brings, so the crystal may be unstable against one.", "The strongest bonds, judged by their lengths, form separate C₇H₆O₄NSI groups, and the shortest contact between those is H–O at 1.69 Å. Between atoms other than H it is O–O at 2.67 Å.", "No moments survive from a start with parallel spins.", "The band gap is indirect, from Γ to a point near k = (0, 0.37, 0). At their nearest, the two edges' k-points lie 0.26 Å⁻¹ apart. The least direct gap lies at Γ. Here k is in the reciprocal axes of the conventional cell."]}, "run_times": {"relaxation_and_ground_state": ["The learned potential PET-MAD, first guess at the structure, which DFT may not use (80 atoms): 28 s on 4 vCPUs (Intel Xeon).", "r²SCAN+rVV10 single point, 3 runs (80 atoms): from 10 s (8 k-points) to 30 s (12 k-points, spin-polarised) on 16 vCPUs (Intel Xeon), summing to 65 s.", "r²SCAN+rVV10 relaxation, 5 runs (80 atoms): from 10 s (12 k-points, 2 steps) to 2.1 min (12 k-points, 13 steps) on 16 vCPUs, summing to 4.0 min.", "r²SCAN+rVV10 single point with band energies, 2 runs (80 atoms, 12 k-points): 12 s (bands at 14 k-points) and 27 s (bands at 50 k-points) on 16 vCPUs (AMD EPYC).", "r²SCAN+rVV10+SOC single point with band energies (80 atoms, 8 k-points, bands at 14 k-points): 32 s on 16 vCPUs (AMD EPYC).", "Together these used 1.7 vCPU-hours."]}}